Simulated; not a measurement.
{"formula": "HfZrRuIr", "space_group": "F-43m", "property": "Mössbauer parameters", "of": {"nucleus": "193Ir"}, "method": {"name": "r²SCAN", "program": "dft", "known_error": "In our tests its isomer shifts missed 7 measured ones by 0.12 mm/s on average, of a range of 2.5, but none was in an alloy."}, "notes": ["The parameters are for atoms at rest. They are calculated with harder PAW data than usual. Velocities are for the γ ray of 73 keV.", "The hyperfine field rests on the calculated magnetic order, leaves out its orbital and dipolar parts, which can be as large, and isn't given as a value. It has hardly been tested at this nucleus, and may be several times off.", "The isomer shift is against Ir metal, from the density at the nucleus by a straight line that is fitted to the measured shifts of 7 sites. So few sites make the known error itself unsure, and five of them are complex ions, which we calculated in salts of our own choice.", "The values leave out spin–orbit coupling.", "The remaining notes are on the crystal's structure and ground state.", "The magnetic orders were compared without spin–orbit coupling, which is strong on Ru, and can change which is lowest.", "r²SCAN can give a metal moments that are too large, or that the real one lacks, and can choose the wrong order."], "structure": {"cell": {"a": 6.528}, "sites": [["Hf", "4a", 0, 0, 0], ["Zr", "4b", 0.5, 0.5, 0.5], ["Ru", "4c", 0.25, 0.25, 0.25], ["Ir", "4d", 0.75, 0.75, 0.75]], "relaxed_in": "r²SCAN", "starting_structure": "a calculated one from the Alexandria database"}, "values": {"sites": {"Ir": {"isomer_shift_mm_per_s": 1.55, "quadrupole_splitting_mm_per_s": 0, "contact_hyperfine_field_T": null}}}, "ground_state": {"method": "r²SCAN", "program": "dft", "energy_above_hull_meV_per_atom": 80, "magnetic_order": "ferromagnetic"}, "notes_on_the_results": {"notes": ["At Ir the calculation gives a contact hyperfine field of +109.3 T, counted as positive along the crystal's net spin moment.", "By Löwdin's projections, Ir's d orbitals hold 7.96 electrons. These counts move charge from anions to cations, so they compare only between sites with like neighbours, and to about 0.03 electron."]}, "run_times": {"this_property": ["r²SCAN single point with electric field gradients (4 atoms, 24×24×24 k-mesh, spin-polarised, 800 eV cutoff): 2.3 min on 16 vCPUs (AMD EPYC).", "r²SCAN single point with electric field gradients (4 atoms, 18×18×18 k-mesh, spin-polarised, 800 eV cutoff): 3.3 min on 4 vCPUs (AMD EPYC).", "r²SCAN single point (4 atoms, 3,456 k-points, spin-polarised): 88 s on 4 vCPUs (AMD EPYC).", "Together these used 56 vCPU-minutes."]}}